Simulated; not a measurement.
{"formula": "La", "space_group": "Fm-3m", "property": "optical response and colour of a metal", "method": {"name": "r²SCAN", "program": "dft", "known_error": "In our tests on 21 metals, its reflectance near 633 nm missed the measured one by 4 percentage points in the median, but by 19 to 28 in copper, TiN and AuAl₂, and in an earlier test by 38 in VN."}, "notes": ["The spectrum is that of independent particles, without local fields or spin–orbit coupling. The free electrons' damping isn't calculated, but taken as 0.1 eV. The transitions between bands are smeared by 0.1 eV, and their lifetimes, which would smooth peaks and dips, are left out.", "A reflectance is a flat surface's at normal incidence, and the colour is that of its mirror reflection in daylight. They and ε are means over polarisations. The film is free-standing and has that mean ε, and the sunlight is AM1.5G. The sphere is far smaller than the wavelength, and a value for a range is a mean over photon energy. The dip is the lowest clear local minimum from 390 to 750 nm, and its place is only rough.", "r²SCAN misplaces the f levels of La, so the transitions from or to them are unreliable.", "The lowest plasmon is taken as the first energy at which ε₁ rises through zero with an ε₂ under 2, or under 5 if that zero is sharp. The strongest peak of energy loss can lie far higher. Over 8 eV ε₁ often grazes zero, so the plasmon can be many eV wide, and another zero could have counted. Its energy hasn't been tested against measurement.", "The remaining notes are on the crystal's structure and ground state.", "A real form can lie above another if it is made at high pressure or temperature. DFT can also misrank two forms, as r²SCAN puts rutile above anatase, and hcp Co above bcc."], "values": {"lowest_plasmon_eV": 9.31, "interband_onset_eV": null, "reflectance_percent": {"450 nm": 73, "550 nm": 73, "633 nm": 68, "650 nm": 67}, "permittivity_at_633_nm": {"ε1": -12, "ε2": 22}, "dip_in_reflectance": {"wavelength_nm": 650, "reflectance_percent": 67}, "interband_ε2": {"0.5 eV": 70, "0.75 eV": 77, "1 eV": 69, "1.25 eV": 50, "1.5 eV": 24, "2 eV": 22, "3 eV": 7.2, "5 eV": 2.7}, "plasmonic_quality_−ε1/ε2_at_633_nm": 0.56, "colour_CIELAB": {"L*": 88, "a*": -1, "b*": -1, "C*": 2}, "sunlight_absorbed_by_an_opaque_piece_percent": 25, "daylight_through_a_10_nm_film_percent": 20, "absorption_of_a_small_sphere_in_water_um2_per_um3": {"400 to 700 nm": 13, "700 to 1350 nm": 2.8}, "mean_interband_ε2_from_800_to_2500_nm": 59}, "structure": {"cell": {"a": 5.286}, "sites": [["La", "4a", 0, 0, 0]], "relaxed_in": "r²SCAN", "starting_structure": "a measured one from the Crystallography Open Database"}, "ground_state": {"method": "r²SCAN", "program": "dft", "energy_above_hull_meV_per_atom": 12, "magnetic_order": "none"}, "notes_on_the_results": {"notes": ["With the transitions between bands, the lowest plasmon lies at 9.31 eV, where the mean ε₁ rises through zero and ε₂, with the free electrons' part, is 0.32.", "Up to 8 eV, the mean ε₂ of the transitions between bands has a local peak of 77 at 0.7 eV. It is already over 1 at 0.3 eV, the lowest energy that is looked at, so no onset is given. A clear window, in which it stays under 1 just above the plasmon, is looked for only where the plasmon lies under 5 eV.", "The absorption of a small sphere of it in water has no strong, clear peak between 0.5 and 5 eV, but rises to 161 μm² per μm³ by 5 eV. The sphere's plasmon needs ε₁ near −3.5 and a small ε₂.", "The remaining notes are on the crystal's structure and ground state.", "Another structure of this formula, a measured one (COD 9008525) in space group P6_3/mmc, lies 11 meV per atom below the crystal."]}, "run_times": {"this_property": ["r²SCAN single point with independent-particle optics (1 atom, 12×12×12 k-mesh, 23 empty bands): 13 s on 4 vCPUs (AMD EPYC)."]}}